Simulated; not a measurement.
{"formula": "SrC2O2N2", "space_group": "R3c", "property": "point defect", "of": {"defect": "Sr vacancy"}, "method": {"name": "r²SCAN supercell at one k-point, searched from several starting structures in PBEsol, corrected for its size, and set against HSE06's band edges", "program": "VASP 6.6.1, with our DFT code for the band edges and the permittivity, and pydefect 0.10.1 for the correction"}, "notes": ["Charges from +4 to −2 were calculated, in a supercell of 84 atoms whose images lie 10.8 Å apart. There, at one mean-value k-point, away from Γ, VASP relaxed 52 defect structures with PBEsol, and then, with r²SCAN, the best at each charge that the defect held. A relaxation stops, often at its first step in the second functional, once it is predicted to gain under 4 meV more in the first or 8 meV in the second, and that gain is counted. One that runs out of steps may have up to 50 meV left. The size correction (after Kumagai and Oba) uses a static permittivity of 8.8 to 8.9 by axis.", "The remaining notes are on the crystal's structure and ground state.", "The gap in r²SCAN is typically 20 to 30% too narrow, by our tests."], "caution": "Some of these results are doubtful; see the notes after them.", "values": {"stable_charges": null, "transition_levels": null, "formation_energy_with_fermi_level_at_valence_band_top_eV": null, "formation_energy_with_fermi_level_in_mid_gap_eV": null}, "structure": {"cell": {"a": 11.914, "c": 12.56}, "sites": [["Sr", "18b", 0.0049, 0.3573, 0], ["C", "18b", 0.1204, 0.022, 0.1416], ["C", "18b", 0.1263, 0.0423, 0.8811], ["O", "18b", 0.141, 0.4278, 0.8132], ["O", "18b", 0.1704, 0.4175, 0.5421], ["N", "18b", 0.023, 0.1247, 0.6405], ["N", "18b", 0.0442, 0.1306, 0.3827]], "relaxed_in": "r²SCAN", "starting_structure": "a measured one from the Crystallography Open Database"}, "ground_state": {"method": "r²SCAN", "program": "our DFT code", "energy_above_hull_meV_per_atom": 0, "magnetic_order": "none"}, "notes_on_the_results": {"notes": ["The band edges are HSE06's, by our DFT code, 5.4 eV apart. Aligned by the mean electrostatic potential, HSE06's valence-band top lies 0.54 eV below r²SCAN's, and its conduction-band bottom 0.39 eV above r²SCAN's, whose gap is 4.45 eV with the supercell's settings. Unless it is said below, a deep level stays put while those edges move, so its depth changes by that edge's shift.", "The defect's levels aren't settled, since at a charge of +2 and 0 the whole cell rearranged.", "The study goes on without counting those runs of the defect, so none of the numbers below is settled. As the Fermi level rises through the gap, the defect's charge goes from 0 to −1, then −2. (0/−1) isn't settled: at a charge of 0, a state that holds its hole may be missing. (−1/−2) lies 1.99 eV above the valence-band top and 3.39 eV below the conduction-band bottom: its hole traps itself on a single N (one with 2 C neighbours). That comes from the closed shell's own orbital, counted from the band edge, which avoids the self-interaction that spreads such a carrier. This level moves with that edge, so HSE06's shift is no part of its depth. It isn't known whether the defect can turn positive.", "At a charge of −2, its 6 nearest O (at first 2.53 to 3.06 Å away) move by up to 0.5 Å outwards, its 2 nearest N (at first 2.60 Å away) move by under 0.05 Å on average, and its nearest C (at first 3.05 Å away) moves about 0.05 Å inwards. At a charge of −1 the defect has the trapped hole. 63% of its orbital is on one N, with 18% in all on two more N nearby. The first N's 2 bonds to C, of 1.35 Å, lengthen by 0.02 Å. The N moves 0.19 Å relative to those neighbours.", "Formation energy, not settled: 3.22 eV with the Fermi level in mid-gap (6.36 eV or less at the valence-band top and −2.16 eV at the conduction-band bottom), with a chemical potential, counted from the element at 0 K, of −3.86 eV for Sr, in equilibrium with elemental C, solid SrCN₂ from the Materials Project and solid SrCO₃ from the Materials Project. By these energies the crystal can't form from N₂ and O₂ at 1000 K and 1 bar (−1.03 eV for N and −1.10 eV for O), so the growth that needs the least of those gases is taken, whether or not it is the best. Where the energy is below zero, the defect would form until it had moved the Fermi level.", "At a charge of −1 the defect can capture an electron from the conduction-band bottom, which frees 3.39 eV. Its luminescence isn't settled, since its levels aren't, so these numbers are only for information. The atoms then move, by 3.4 amu^½ Å in mass-weighted distance, and give 1.08 eV to phonons, so the emission peaks at 2.30 eV. Of that relaxation, 0.35 eV is the correction for the cell's size, mostly for the ions' polarisation beyond it. The motion and its forces are only those within the cell. By the forces that set off that motion, the phonons' mean energy is 118 meV, and so the Huang–Rhys factor is 9.2. That makes the band 0.84 eV wide at half its height in the cold, and 0.85 eV at 300 K. The two states' parabolas cross 1.2 eV up, which is the classical barrier to capture without light. Any error in HSE06's gap passes into these energies.", "At a charge of +2 and 0 at least one starting structure didn't settle, or rearranged the whole cell, and is left out. At a charge of 0 or above, the vacancy's holes can bond the anions around it in many ways. So further starting structures brought those anions together, or moved one towards the empty site. The most promising new structures, if any, were also relaxed in r²SCAN, and count where it finds them clearly lower. A still lower one isn't ruled out.", "These further numbers aren't settled. States at a charge of +2 and 0 aren't counted, since the whole cell rearranged. If they are counted, then by r²SCAN's own states, at +2, +1, 0 and −2, without the trapped one, (+2/−2) lies 1.42 eV above the valence-band top, and the uncounted state at a charge of 0 misses being stable by 0.99 eV."], "on_the_method": {"known_error": "This sort of defect wasn't checked systematically, but donors' levels deeper than 0.1 eV were 0.4 eV from measured ones on average, and anion vacancies' 0.6 eV; formation energies were 0.5 eV off for Schottky and Frenkel pairs, nearly all in halides, and a like calculation of neutral oxygen vacancies was 0.8 eV off."}}, "run_times": {"this_property": ["Our DFT code, r²SCAN single point (42 atoms, 3×3×3 k-mesh): 23 s on 4 vCPUs (Intel Xeon 6975P-C).", "Our DFT code, HSE06 single point with band energies (42 atoms, 3×3×3 k-mesh, bands at 1 k-point): 2.4 min on 16 vCPUs (AMD EPYC).", "Our DFT code, r²SCAN single point with band energies (42 atoms, 54 k-points, bands at 4 k-points): 15 s on 16 vCPUs (AMD EPYC).", "Our DFT code, r²SCAN DFPT Γ-point phonons, permittivity and Born charges with their ground state (42 atoms, 3×3×3 k-mesh, further k-points of its own for the field's response): 3.0 min on 16 vCPUs (AMD EPYC).", "pydefect, finite-size charge corrections, 48 runs: 2 to 4 s each on 4 vCPUs, summing to 1.7 min.", "Its runs, timed or not, include those on the perfect crystal, and any on an element, but not those behind its hull of competing phases."]}}